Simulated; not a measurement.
{"formula": "NiTeSe", "space_group": "Cm", "property": "band gap", "method": {"name": "HSE06, without phonons or spin–orbit coupling, but for the values that name the coupling", "program": "dft", "known_error": "In our tests HSE06 closed several narrow gaps, of up to 0.3 eV, and an optical one of 0.75 eV. A zero can also be false where the real crystal has a lower symmetry."}, "notes": ["The calculation keeps the crystal's symmetry, so it could miss a gap that needs orbitals or charges to order, or atoms to pair."], "caution": "The crystal's structure or ground state is in some doubt; see the notes after the results.", "structure": {"cell": {"a": 6.33, "b": 3.679, "c": 10.841, "beta": 92.16}, "sites": [["Ni", "2a", 0, 0, 0], ["Ni", "2a", 0.3068, 0, 0.4584], ["Te", "2a", 0.3268, 0, 0.8737], ["Te", "2a", 0.651, 0, 0.5854], ["Se", "2a", 0.6729, 0, 0.109], ["Se", "2a", 0.9632, 0, 0.35]], "relaxed_in": "r²SCAN+rVV10", "starting_structure": "a calculated one from the Alexandria database"}, "values": {"band_gap_eV": 0.0, "band_gap_with_spin_orbit_eV": 0.0}, "ground_state": {"method": "r²SCAN+rVV10", "program": "dft", "energy_above_hull_meV_per_atom": 32, "band_gap_eV": 0.0, "band_gap_with_spin_orbit_eV": 0.0, "magnetic_order": "none"}, "notes_on_the_results": {"notes": ["When HSE06 is made self-consistent with spin–orbit coupling, there is still no gap.", "The remaining notes are on the crystal's structure and ground state.", "The crystal's relaxation moved far from the starting structure.", "Another structure of this formula, one from the Materials Project in space group P3m1, lies 25 meV per atom below the crystal."]}, "run_times": {"this_property": ["HSE06 single point with band energies (6 atoms, 128 k-points, bands at 7 k-points): 31 s on 16 vCPUs (AMD EPYC).", "HSE06 single point (6 atoms, 128 k-points): 21 s on 16 vCPUs (AMD EPYC).", "r²SCAN+SOC single point with band energies (6 atoms, 225 k-points, with a search for the band edges over many further k-points): 23 s on 16 vCPUs (AMD EPYC).", "HSE06+SOC single point with band energies (6 atoms, 128 k-points, bands at 3 k-points): 4.8 min on 16 vCPUs (AMD EPYC).", "r²SCAN single point, 2 runs (6 atoms): 11 s (100 k-points) and 30 s (720 k-points) on 4 vCPUs (AMD EPYC).", "r²SCAN single point with band energies (6 atoms, 363 k-points, bands at 448 k-points): 17 s on 16 vCPUs (AMD EPYC).", "Together these used 1.7 vCPU-hours."]}}